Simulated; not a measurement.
{"formula": "CsPH2", "space_group": "Imm2", "property": "relaxed structure and formation energy", "method": {"name": "r²SCAN+rVV10", "program": "dft"}, "notes": ["A learned potential took the relaxation's first steps, and DFT finished it. No distortion of lower symmetry was looked for, except any that an order of spins or orbitals brings, so the crystal may be unstable against one.", "The hull is built from a list of measured and predicted phases of these elements, in the same method. Most of those were relaxed by a learned potential and then loosely by DFT, which in a few left the potential's cell as it was.", "The formation energy leaves out zero-point energy, which matters with so much hydrogen.", "The formation energy is relative to bcc Cs, black P (measured enthalpies usually start from red P or else from white P, which lies higher) and H₂ molecules.", "The gap in r²SCAN+rVV10 is typically 20 to 30% too narrow, by our tests."], "caution": "Some of these results are doubtful; see the notes after them.", "values": {"formation_energy_eV_per_atom": -0.373, "energy_above_hull_meV_per_atom": 27, "cohesive_energy_eV_per_atom": 2.62, "band_gap_eV": 2.03, "gap_is_direct": false, "least_direct_gap_eV": 2.16, "density_g_per_cm3": 2.68, "volume_Å3_per_atom": 25.73, "magnetic_order": "none", "dimensions_of_bonding": 3, "is_polar": true, "nearest_neighbours_Å": {"P–H": 1.43, "Cs–H": 3.1}, "neighbours": {"Cs": "6 H (2 at 3.10 and 4 at 3.34 Å) and 5 P (1 at 3.63 and 4 at 3.76 Å) [1 more P at 3.90 Å]", "P": "2 H at 1.43 Å (93° apart) and 5 Cs (1 at 3.63 and 4 at 3.76 Å)", "H": "1 P at 1.43 Å and 3 Cs (1 at 3.10 and 2 at 3.34 Å)"}, "lowest_mixture_of_other_formulas": [{"formula": "CsPH", "space_group": "P1", "share_of_atoms": 0.75, "formation_energy_eV_per_atom": -0.442, "structure_is_from": "OQMD"}, {"formula": "H2", "space_group": "I4/mmm", "share_of_atoms": 0.25, "formation_energy_eV_per_atom": -0.004, "structure_is_from": "the Materials Project"}], "energy_above_that_mixture_meV_per_atom": -40}, "structure": {"cell": {"a": 4.601, "b": 5.933, "c": 7.538}, "sites": [["Cs", "2a", 0, 0, 0], ["P", "2a", 0, 0, 0.482], ["H", "4c", 0.2249, 0, 0.6127]], "relaxed_in": "r²SCAN+rVV10", "before_relaxation": {"source": "a calculated one from the Alexandria database", "space_group": "Imm2", "cell": {"a": 4.737, "b": 5.931, "c": 7.669}, "sites": [["Cs", "2a", 0, 0, 0], ["P", "2a", 0, 0, 0.4785], ["H", "4c", 0.2188, 0, 0.6082]]}}, "notes_on_the_results": {"notes": ["In a separate calculation of its elastic constants at 0 K, a strain lowered the structure's energy, so it came out mechanically unstable. These values are for it undistorted.", "The crystal lies 27 meV per atom above another structure of this formula, one from our own calculations in space group P2_1. That structure has a formation energy of −0.400 eV per atom and 21.5 Å³ per atom, and is listed with 8 atoms in its primitive cell. On its own mesh of k-points, that structure's gap is 2.2 eV in r²SCAN+rVV10.", "No moments survive from a start with parallel spins.", "The band gap is indirect, from Γ to the zone-boundary point k = (0.5, 0.5, 0). The least direct gap lies at the zone-boundary point k = (0.5, 0.5, 0). Here k is in the reciprocal axes of the conventional cell."], "on_the_method": {"known_error": "On compounds with a large volume per atom in our tests, it missed measured formation enthalpies by 0.06 eV per atom and volumes by 1.7% on average. Its competing phases and elements may have used any of our builds. Put on one zero, their energies agreed within 0.13 meV per atom in nine of ten, but about one magnetic run in fifty ended in another state."}}, "run_times": {"relaxation_and_ground_state": ["The learned potential PET-MAD, first guess at the structure, which DFT may not use (4 atoms): 10 s on 4 vCPUs (AMD EPYC).", "r²SCAN+rVV10 single point, 2 runs (4 atoms): 6 s (384 k-points) and 7 s (75 k-points, spin-polarised) on 4 vCPUs.", "r²SCAN+rVV10 relaxation (4 atoms, 75 k-points, 6 steps): 7 s on 4 vCPUs (AMD EPYC).", "r²SCAN+rVV10 single point with band energies, 2 runs (4 atoms, 96 k-points): 4 s (bands at 102 k-points) and 5 s (bands at 9 k-points) on 4 vCPUs.", "Together these used 2.6 vCPU-minutes."]}}